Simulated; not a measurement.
{"formula": "B6As", "space_group": "R-3m", "property": "point defect", "of": {"defect": "Si on As's site"}, "method": {"name": "HSE06 supercell at one k-point, with the atoms held where r²SCAN left them after a search in PBEsol, and corrected for its size", "program": "VASP 6.6.1, with our DFT code for the band gap and the permittivities, our DFT code for the step to the valence-band top, and pydefect 0.10.1 for the correction", "known_error": "Only two deep acceptors' levels were checked, which were 0.06 and 0.13 eV deeper than measured. Any check of this hybrid's levels against measurement, here or in the notes, used r²SCAN's step from the supercell's highest filled level to the valence-band top. None was repeated with the hybrid's own step, which is used here. That step is calculated in our DFT code, and is taken to be the same in VASP."}, "notes": ["Charges from +1 to −1 were calculated, in a supercell of 112 atoms whose images lie 10.6 Å apart. There, at one mean-value k-point, away from Γ, VASP relaxed six defect structures with PBEsol, and then, with r²SCAN, the best at each charge that the defect held. A relaxation stops, often at its first step in the second functional, once it is predicted to gain under 4 meV more in the first or 8 meV in the second, and that gain is counted. One that runs out of steps may have up to 50 meV left. The size correction (after Kumagai and Oba) uses a static permittivity of 7.5 to 8.2 by axis.", "Only the nearest neighbours are listed, so longer bonds may be left out.", "The remaining notes are on the crystal's structure and ground state.", "The gap in r²SCAN is typically 20 to 30% too narrow, by our tests."], "caution": "Some of these results are doubtful; see the notes after them.", "values": {"host_band_gap_eV": 3.4, "stable_charges": [0, -1], "transition_levels": [{"charges": "0/-1", "above_valence_band_eV": null, "below_conduction_band_eV": null}]}, "structure": {"cell": {"a": 6.132, "c": 11.896}, "sites": [["B", "18h", 0.1033, 0.8967, 0.3816], ["B", "18h", 0.1503, 0.8497, 0.5279], ["As", "6c", 0, 0, 0.1004]], "relaxed_in": "r²SCAN", "starting_structure": "a calculated one from the Materials Project"}, "ground_state": {"method": "r²SCAN", "program": "our DFT code", "energy_above_hull_meV_per_atom": 0, "magnetic_order": "none"}, "notes_on_the_results": {"notes": ["VASP then ran HSE06 on three of the defect's structures and on the perfect cell, with the atoms held. Those are the states that were stable in r²SCAN or might become so, and the hybrid hasn't tested any other charge. The valence-band top is the perfect cell's highest level, moved by HSE06's own step from its k-point to the true top, and the gap of 3.4 eV is HSE06's by our DFT code. The step from the perfect cell's highest filled level to the valence-band top is 0.37 eV, by two HSE06 runs in our DFT code on r²SCAN's structures: the perfect supercell at its one k-point, and the crystal's own cell on a k-mesh. Having only one k-point shifts that level, usually downwards through the exact exchange, and counting the step from it cancels that error.", "A carrier that is widely spread in r²SCAN isn't shown to be localised in the hybrid. In so small a cell its exchange with itself and the size correction then make its level too deep, so that isn't settled. In our tests such acceptors came out 0.15 to 0.35 eV deeper than measured.", "As the Fermi level rises through the gap, the defect's charge goes from 0 to −1. (0/−1) isn't settled, and came out 0.48 eV above the valence-band top and 2.92 eV below the conduction-band bottom. No positive state was found to be stable in the gap (though the crossing (+1/0) lies only 0.21 eV inside the valence band).", "Counting from the valence-band top, the study from r²SCAN's energies, in the same gap, has (0/−1) at 0.38 eV.", "At a charge of −1, it has 3 B at 1.96 Å and 1 As at 2.34 Å, where As had 3 B at 2.00 Å and 1 As at 2.39 Å. At a charge of 0, with one unpaired electron and 47% of the atoms' spin on two B and one Si, it has 3 B at 1.94 to 2.03 Å and 1 As at 2.33 Å, where As had 3 B at 2.00 Å and 1 As at 2.39 Å.", "HSE06 often makes so wide a gap too narrow, by a few tenths of an eV or, in the widest, by over 2 eV, so levels may lie further from one edge or both than is given, and one just inside the true gap may be missed."]}, "run_times": {"this_property": ["Our DFT code, r²SCAN single point (14 atoms, 80 k-points): 4 s on 4 vCPUs (AMD EPYC 9R14).", "Our DFT code, HSE06 single point with band energies (14 atoms, 80 k-points, bands at 5 k-points): 41 s on 16 vCPUs (AMD EPYC).", "Our DFT code, r²SCAN single point with band energies (14 atoms, 175 k-points, bands at 4 k-points): 8 s on 4 vCPUs (AMD EPYC).", "Our DFT code, r²SCAN DFPT Γ-point phonons, permittivity and Born charges with their ground state (14 atoms, 5×5×5 k-mesh, further k-points of its own for the field's response): 18 s on 16 vCPUs (AMD EPYC).", "pydefect, finite-size charge corrections, 8 runs: 2 to 3 s each on 4 vCPUs, summing to 18 s.", "Our DFT code, HSE06 single point of the perfect supercell for the step to the valence-band top (112 atoms, 1 k-point): 41 s on 16 vCPUs (Intel Xeon).", "Our DFT code, HSE06 single point with band edges for the step to the valence-band top (14 atoms, 125 k-points): 31 s on 16 vCPUs (Intel Xeon).", "Its runs, timed or not, include those on the perfect crystal, and the semilocal search for the defect's structures."]}}